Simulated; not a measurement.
{"fragment": "SiH3I", "formula": "SiH3I", "face": "NbSi₂(10-12)", "about": "Part of a network of reactions for the thermal atomic layer deposition of NbSi2 on itself. The slab was cut from the crystal at rev-vdW-DF2's lattice (a = 4.810, c = 6.607 Å), and is 7.6 Å thick, with its lowest 52% of atoms held and Si outermost. In rev-vdW-DF2 it had the lowest surface energy, by only 1 to 3%, of 24 endings of 6 low-index faces that aren't polar, each in its smallest cell, at chemical potentials midway between those of the film's equilibria with its two neighbouring solids. In rev-vdW-DF2's tests of this slab with Cl, CO and an adatom, a finer k-mesh than the energies' moved an energy of adsorption by up to 0.006 eV (0.5%), a wider cell (where the site was the same) by 0.01 eV (1.0%), and more held layers by 0.03 eV (2.5%), where the percentages are of those energies' mean size.", "method": "Plane-wave PAW DFT. rev-vdW-DF2 made the structures and vibrations, from starts that learned potentials proposed, and r²SCAN+rVV10, optB88-vdW and RPBE are single points on those structures. optB88-vdW is close kin to rev-vdW-DF2, so their agreement shows little, and RPBE has no dispersion, so it binds large fragments too weakly. A star marks what is adsorbed. Each fragment is alone in its cell on a clean face, where a film that grows is crowded and rough. Energies are electronic, with no zero-point energy unless they say so. The slab is Nb27Si60, with its lowest 45 atoms held, in a cell of 1.53 nm² by 25 Å, with a dipole correction. Its k-mesh is 2×2 shifted for structures and 3×3 shifted for energies, which are extrapolated from a Gaussian smearing of 0.2 eV. Each energy had a search for lower electronic states. rev-vdW-DF2's also tested for a magnet, and the other methods have spin only where it found one. Free molecules and solids were relaxed in rev-vdW-DF2 too, in cells and meshes of their own, and each method has one cutoff for them and the slab. Atoms count as bonded within 1.22 times the sum of their covalent radii plus 0.1 Å, and hollows of different stacking aren't told apart. Wavenumbers are with the slab held still, so by the reduced mass the stretch of a bond to one of its atoms is too low, by up to about half where that atom is much the lighter.", "search": "The learned potential PET-MAD relaxed 40 starts, which were made by bringing the free molecule down onto the face, so a form that lies behind a barrier isn't among them. It then tried 16 changes to the lowest. Another learned potential relaxed 96 more starts. DFT relaxed 5 of the proposed structures.", "known_errors": ["Against 9 binding energies of H, O and small molecules on Ru, Rh and Ir, derived from measurements, the mean absolute error was 0.33 eV (29% of the mean size) in rev-vdW-DF2, 0.49 (43%) in r²SCAN+rVV10, 0.33 (29%) in optB88-vdW and 0.29 (25%) in RPBE. In rev-vdW-DF2, all of them were too strong. RPBE's error is mostly that of NH₃ and two alkanes, which it binds too weakly or not at all. In rev-vdW-DF2, 7 differences between them of over 0.2 eV (0.61 on average) were 25% off, and 100% had the right sign. So rev-vdW-DF2 missed our pass mark (0.2 eV and 25%, with differences under 50% off and 85% right in sign). Trends between faces are barely tested. No measured case had a halogen, a precursor or a large ligand, or was on Mo or a compound.", "A random 75 early fragments were searched again, about three times as hard and from another seed. In rev-vdW-DF2 that found a state over 0.1 eV lower (3% of a mean formation energy) in 6 of them, by at most 0.8 eV. The larger ones among them had had about 50 to 65 starts on PET-MAD, where later ones have 112."], "first_starts_that_became_something_else_on_PET-MAD": {"SiH2* + H* + I*": 6, "SiH3* + I*": 2, "SiH2I* + H*": 1}, "adsorption_energy_eV": {"reaction": "SiH3I(g) → SiH3I*", "rev-vdW-DF2": -0.51, "r²SCAN+rVV10": -0.53, "optB88-vdW": -0.53, "RPBE": 0.2, "range": "0.73 eV, 165% of their mean size (0.02 eV without RPBE)", "signs": "differ, but only by RPBE's"}, "formation_energy_eV": {"reaction": "SiH4(g) + HI(g) → SiH3I* + H2(g)", "rev-vdW-DF2": -1.17, "r²SCAN+rVV10": -1.22, "optB88-vdW": -1.2, "RPBE": -0.42, "range": "0.80 eV, 80% of their mean size (0.05 eV without RPBE)", "signs": "agree"}, "desorption": {"about": "Whole, by detailed balance with an ideal gas, assuming that every collision sticks with no barrier, on 15 sites a nm². It may react sooner. The adsorbate's atoms vibrate harmonically on a rigid slab, with imaginary modes and those under 50 cm⁻¹ raised to that, which understates the entropy of what is loosely bound.", "°C": [200, 300, 400], "rev-vdW-DF2_zero_point_change_on_adsorbing_eV": 0.01, "free_energy_of_adsorption_at_10_Pa_eV": {"rev-vdW-DF2": [0.65, 0.88, 1.1], "r²SCAN+rVV10": [0.64, 0.86, 1.09], "optB88-vdW": [0.63, 0.86, 1.09]}, "log10_rate_constant_per_s": {"rev-vdW-DF2": [10.7, 11.5, 12.0], "r²SCAN+rVV10": [10.6, 11.4, 11.9], "optB88-vdW": [10.6, 11.3, 11.9], "range": [0.1, 0.2, 0.1]}, "unbound_at_this_structure_or_too_weakly_bound_for_a_rate_in": ["RPBE"]}, "in_rev-vdW-DF2": {"bonded": "I to 1 Nb", "bonds_to_the_slab_Å": {"I5–Nb(s)": [3.1]}, "own_bonds_Å": {"Si1–H2": 1.49, "Si1–H3": 1.49, "Si1–H4": 1.49, "Si1–I5": 2.51}, "bader_charge_e": 0.05, "bader_charges_e": {"Si1": 2.43, "H2": -0.64, "H3": -0.64, "H4": -0.63, "I5": -0.48}, "work_function_eV": {"clean": 4.98, "with_it": 4.42}, "d_band_centre_of_the_bonded_atoms_when_clean_eV": 0.64, "largest_move_of_a_slab_atom_Å": 0.11, "wavenumbers_cm-1": "28 38 50 63 79 152 310 531 541 821 888 901 2154 2186 2190", "poses_and_their_eV_above_it_on_the_structures_mesh": [["I to 1 Nb", 0.0], ["I to 1 Nb", 0.06]], "structure_Å": "Si1 0.00 0.00 3.16; H2 -0.44 -0.02 4.58; H3 1.43 -0.38 3.01; H4 -0.89 -0.80 2.27; I5 -0.18 2.38 2.40; Nb(s) 0.00 1.95 -0.66"}, "doubts": ["Some of these results are doubtful; see the notes after them."], "notes_on_the_results": {"doubts": ["In DFT 1 of its 5 starts didn't stay whole, and the lowest of those became SiH2* + H* + I*, so this minimum may be a high and short-lived one, whose energy is no guide to how strongly the face binds it."]}, "run_times": ["a search for a fragment's poses with the learned potential PET-MAD (92 atoms): 251 s on 16 vCPUs (AMD EPYC).", "relaxations with a learned potential, and not DFT (92 atoms): 14 s on one shared H100.", "rev-vdW-DF2 relaxation of a slab, 6 runs (87 to 92 atoms): 33 to 710 s each on 16 vCPUs (AMD EPYC, Intel Xeon).", "rev-vdW-DF2 single point on a slab, with a search for lower electronic states, 3 runs (87 to 92 atoms): 16 to 178 s each on 16 vCPUs (AMD EPYC).", "r²SCAN+rVV10 single point on a slab, with a search for lower electronic states, 2 runs (87 to 92 atoms): 89 to 107 s each on 16 vCPUs (AMD EPYC).", "optB88-vdW single point on a slab, with a search for lower electronic states, 2 runs (87 to 92 atoms): 48 to 64 s each on 16 vCPUs (AMD EPYC, Intel Xeon).", "RPBE single point on a slab, with a search for lower electronic states, 2 runs (87 to 92 atoms): 24 to 41 s each on 16 vCPUs (AMD EPYC).", "rev-vdW-DF2 force constants of an adsorbate by finite differences in the DFT code (92 atoms): 915 s on 16 vCPUs (Intel Xeon)."]}